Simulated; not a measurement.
{"subject": "A step of wet etching: the Si–Sb bond of SiH₂(OH)–SbH₂, attacked in water by HF₂⁻ with NH₄⁺, with 3 further water molecules", "context": "The cluster is a free molecule that stands for one site of antimony-doped silicon, with no lattice to hold it. The etchant is met in buffered HF. Clusters and etchants are crossed systematically, so this needn't be a workable etch, and one step's rate isn't a film's etch rate.", "cluster_smiles": "O[SiH2:1][SbH2:2]", "etchant_smiles": "[F-:3].F.[NH4+]", "numbered_atoms": "1 is the centre, 2 leaves it, and 3 or an atom like it attacks. Protons on N, O, S and halogens are free to move, so the names are of the starting forms.", "total_charge": 0, "method": {"search": "A learned potential (OrbMol-v2), with a correction for the solvent that we fitted to DFT, searched at random for the complexes, intermediates and saddles, with protons passing directly or by way of the other molecules. It kept only paths on which the named etchant breaks the named bond, though a water may bind the centre too, and which leave the cluster's other bonds whole. So an attack by another of the molecules, on another bond or on a capping group may be faster. Most of that search ran on a quicker network that we taught to copy the potential, which then refined the lowest. All structures are closed shells, so no path by way of radicals, or of the solid's own electrons and holes, was searched.", "structures_and_vibrations": "B3LYP-D4 in PySCF, in a C-PCM continuum of water with SMD's radii (but at least 2 Å for metals), then converged the lowest candidates, followed each saddle downhill to both its ends by relaxations in short steps, and gave the vibrations, by differences of its forces. Its basis is def2-SVP on H to F, and def2-TZVP on heavier atoms without the main groups' f functions, with diffuse functions on N, chalcogens and halogens. Every structure, vibration and energy here is from DFT or beyond. ", "energies": "Final energies are single points by PySCF, in the def2-TZVPD basis with density fitting, in SMD's continuum of water at 25 °C, with SMD18's radii for Br and I and at least 2 Å for each metal. Elements past Kr have def2's scalar-relativistic core potentials, and there is no other relativity, no spin–orbit coupling and no counterpoise correction. The second continuum is C-PCM, with 1.2 times the van der Waals radii (1.32 Å for H, and at least 2.4 Å for metals) and no surface tensions. The values in a vacuum are on the same structures. There most ions with two or more negative charges don't bind their last electrons, which only the basis holds in. CCSD(T) is a composite estimate of its basis limit in a vacuum, with ωB97M-V's solvation energy added: Hartree–Fock in quadruple zeta, MP2's correlation extrapolated from triple and quadruple zeta (both by PySCF), and Psi4's DLPNO-CCSD(T) less its local MP2 in triple zeta, with its normal cut-offs, but for a tight one on pairs and looser ones on triples. The bases are jun-cc-pV(n+d)Z for H, B to F and Al to Cl, cc-pwCVnZ for the d block, and aug-cc-pwCVnZ less its highest diffuse shell for the heavier p block, with core potentials from Cu on. The d block's outer cores and the heavier p block's d shells are correlated, and other cores are frozen. On 14 small reactions of ours, the local approximation was 0.014 eV (0.6% of their mean size) from canonical CCSD(T) on average, and at most 0.04 eV (3%), and bound every complex a little too weakly.", "charges_and_bond_orders": "Charges, Wiberg's bond orders (both in intrinsic atomic orbitals) and frontier levels are ωB97M-V's in SMD. Atoms are numbered by their lines in that point's own structure, and angles are in degrees.", "free_energies": "A free energy adds to each method's energy the zero-point and thermal terms of a rigid rotor and harmonic oscillator, with Grimme's free-rotor entropy for soft modes, at 1 mol/L. Each state is the lowest arrangement that was found for it, with no symmetry number or entropy of conformers, so values are for one bond. Changes of conformer and of hydrogen bonds, the moves of protons away from an intermediate's centre or within the reactants' and products' complexes, and a metal's uptake of water are all taken to be fast.", "barriers_and_rates": "The barrier is the largest rise in free energy along the path, from the separate reactants, their complex, or any intermediate that is reached before that rise's top. B3LYP-D4, with estimated thermal terms, judges which minima off the path are so reached. But where such a minimum seemed deep enough to raise the barrier, and its way in lay within about 30 kJ/mol of that top, ωB97M-V at 25 °C settles it for all methods. Every method's barrier is along the path that is lowest by ωB97M-V, which needn't be its own lowest. Rates are Eyring's, with no tunnelling or recrossing. The continuum is that of pure water at 25 °C at every temperature, which is a rough stand-in for a hot or concentrated bath, and its own entropy is counted in the energy. Bringing molecules together costs a gas's entropy here, so a barrier from the separate reactants probably grows too fast with temperature, by roughly 15 kJ/mol in 100 K, and these rates give no reliable activation energy."}, "known_errors": "These calculations missed their check against measurements, in every method. On 31 measured rates of molecules in water, ωB97M-V's barriers are 13 kJ/mol (17%) off on average, which is over a hundredfold in rate. It orders 49 of 53 clearly different pairs of molecules' rates rightly, but its differences are about as far off as the measured ones are large. Against 19 etch rates of Si, Ge and their compounds, each taken as one site's barrier, it's 27 kJ/mol (30%) off, and orders only 16 of 21 clear pairs rightly, so it doesn't predict selectivities. Its 22 activation energies are 30 kJ/mol (51%) too low on average. No molecule tested an oxidation, fluoride's attack on Si, or any bond of Si or Ge but Si–O, and nothing tested HfO₂, ZrO₂, a low-k film or any III–V compound but AlN. In our own tests, three new searches in place of the one, with an earlier and less thorough way of following them up, moved 102 barriers by 4 kJ/mol (6%) on average, 13 of them by over 10, and by at most 26. Converging and vibrating the structures again in a triple-zeta basis on every atom moved 21 smaller cases' barriers by 1.2 kJ/mol (1.4%) on average, and by at most 4. The forces leave out the grid's response. Adding it, on a finer grid, moved 34 structures' free energies by 0.3 kJ/mol on average (0.4% of a typical barrier), and by at most 3.", "separate_reactants": {"about": "The zero of every level is the cluster alone at 1 mol/L, and the etchant together with its waters at 1 mol/L, each in the continuum. That leaves out the coming together of HF₂⁻ and NH₄⁺ from a dilute bath, whose free energy is +11 kJ/mol by ωB97M-V at 1 mol/L, from three waters round each.", "cluster": {"centre": "Si2", "centre's_charge": 0.86, "centre's_neighbours": [{"atoms": "Si2–Sb3", "group": "SbH₂, which leaves", "length_ang": 2.596, "bond_order": 0.99, "charge": 0.19}, {"atoms": "Si2–O1", "group": "OH", "length_ang": 1.67, "bond_order": 0.74, "charge": -0.91, "hydrogen_bonds_accepted": 0, "angle_from_the_leaving_atom": 115}, {"atoms": "Si2–H5", "group": "H", "length_ang": 1.489, "bond_order": 0.9, "charge": -0.18, "angle_from_the_leaving_atom": 109}, {"atoms": "Si2–H6", "group": "H", "length_ang": 1.483, "bond_order": 0.92, "charge": -0.16, "angle_from_the_leaving_atom": 111}], "highest_filled_eV": -8.729, "lowest_empty_eV": 1.001}, "etchant_with_its_waters": {"molecules": "HF₂⁻ + NH₄⁺ + 3 H₂O", "highest_filled_eV": -11.541}}, "mechanism": "associative: the centre takes a new group, and the bond breaks afterwards", "lowest_path_found": [{"point": "the reactants' complex", "molecules": "SbSiH₅O + HF₂⁻ + NH₄⁺ + 3 H₂O", "free_energy_at_25_C_kJ_per_mol": {"ωB97M-V": 25.6, "PBE0-D3(BJ)": 17.9, "r²SCAN-D4": 21.9, "LC-ωPBE-D3(BJ)": 21.7, "ωB97M-V in C-PCM": 24.7}, "energy_without_thermal_terms_by_ωB97M-V_kJ_per_mol": -27.6, "centre": "Si2", "centre's_charge": 0.85, "centre's_neighbours": [{"atoms": "Si2–Sb3", "group": "SbH₂, which leaves", "length_ang": 2.601, "bond_order": 0.97, "charge": 0.17}, {"atoms": "Si2–O1", "group": "OH", "length_ang": 1.664, "bond_order": 0.75, "charge": -0.92, "hydrogen_bonds_accepted": 1, "angle_from_the_leaving_atom": 111}, {"atoms": "Si2–H11", "group": "H", "length_ang": 1.489, "bond_order": 0.9, "charge": -0.17, "angle_from_the_leaving_atom": 112}, {"atoms": "Si2–H12", "group": "H", "length_ang": 1.485, "bond_order": 0.92, "charge": -0.16, "angle_from_the_leaving_atom": 110}]}, {"point": "saddle 1", "what": "Between the two ends of its descents, Si2–F4 forms.", "unstable_mode_per_cm": "54i", "that_mode_mostly_changes": ["Si2–F4"], "free_energy_at_25_C_kJ_per_mol": {"ωB97M-V": 48.7, "PBE0-D3(BJ)": 49.8, "r²SCAN-D4": 45.3, "LC-ωPBE-D3(BJ)": 47.6, "ωB97M-V in C-PCM": 49.8}, "energy_without_thermal_terms_by_ωB97M-V_kJ_per_mol": -13.0, "centre": "Si2", "centre's_charge": 0.85, "centre's_neighbours": [{"atoms": "Si2–Sb3", "group": "SbH₂, which leaves", "length_ang": 2.595, "bond_order": 0.97, "charge": 0.16}, {"atoms": "Si2–O1", "group": "OH", "length_ang": 1.721, "bond_order": 0.64, "charge": -0.91, "hydrogen_bonds_accepted": 1, "angle_from_the_leaving_atom": 103}, {"atoms": "Si2–F4", "group": "F", "length_ang": 2.388, "bond_order": 0.15, "charge": -0.69, "hydrogen_bonds_accepted": 2, "angle_from_the_leaving_atom": 80}, {"atoms": "Si2–H11", "group": "H", "length_ang": 1.483, "bond_order": 0.91, "charge": -0.17, "angle_from_the_leaving_atom": 116}, {"atoms": "Si2–H12", "group": "H", "length_ang": 1.47, "bond_order": 0.91, "charge": -0.17, "angle_from_the_leaving_atom": 119}]}, {"point": "intermediate 1", "what": "an adduct", "molecules": "SbSiH₅OF⁻ + HF + NH₄⁺ + 3 H₂O", "free_energy_at_25_C_kJ_per_mol": {"ωB97M-V": 36.1, "PBE0-D3(BJ)": 36.7, "r²SCAN-D4": 32.9, "LC-ωPBE-D3(BJ)": 34.7, "ωB97M-V in C-PCM": 31.6}, "energy_without_thermal_terms_by_ωB97M-V_kJ_per_mol": -22.9, "centre": "Si2", "centre's_charge": 0.92, "centre's_neighbours": [{"atoms": "Si2–Sb3", "group": "SbH₂, which leaves", "length_ang": 2.621, "bond_order": 0.94, "charge": 0.09}, {"atoms": "Si2–O1", "group": "OH", "length_ang": 1.833, "bond_order": 0.49, "charge": -0.87, "hydrogen_bonds_accepted": 2, "angle_from_the_leaving_atom": 93}, {"atoms": "Si2–F4", "group": "F", "length_ang": 1.825, "bond_order": 0.38, "charge": -0.66, "hydrogen_bonds_accepted": 1, "angle_from_the_leaving_atom": 88}, {"atoms": "Si2–H11", "group": "H", "length_ang": 1.486, "bond_order": 0.89, "charge": -0.2, "angle_from_the_leaving_atom": 121}, {"atoms": "Si2–H12", "group": "H", "length_ang": 1.487, "bond_order": 0.89, "charge": -0.2, "angle_from_the_leaving_atom": 120}], "imaginary_modes_counted_as_real_per_cm": ["17i"]}, {"point": "saddle 2", "what": "Between the two ends of its descents, Si2–Sb3 breaks.", "unstable_mode_per_cm": "64i", "that_mode_mostly_changes": ["Si2–Sb3"], "free_energy_at_25_C_kJ_per_mol": {"ωB97M-V": 36.8, "PBE0-D3(BJ)": 40.0, "r²SCAN-D4": 39.0, "LC-ωPBE-D3(BJ)": 43.6, "ωB97M-V in C-PCM": 32.1}, "energy_without_thermal_terms_by_ωB97M-V_kJ_per_mol": -16.9, "centre": "Si2", "centre's_charge": 1.33, "centre's_neighbours": [{"atoms": "Si2–Sb3", "group": "SbH₂, which leaves", "length_ang": 3.328, "bond_order": 0.3, "charge": -0.46}, {"atoms": "Si2–O1", "group": "OH", "length_ang": 1.664, "bond_order": 0.71, "charge": -0.88, "hydrogen_bonds_accepted": 2, "angle_from_the_leaving_atom": 81}, {"atoms": "Si2–F4", "group": "F", "length_ang": 1.664, "bond_order": 0.54, "charge": -0.63, "hydrogen_bonds_accepted": 0, "angle_from_the_leaving_atom": 178}, {"atoms": "Si2–H11", "group": "H", "length_ang": 1.469, "bond_order": 0.88, "charge": -0.2, "angle_from_the_leaving_atom": 80}, {"atoms": "Si2–H12", "group": "H", "length_ang": 1.469, "bond_order": 0.88, "charge": -0.2, "angle_from_the_leaving_atom": 77}]}, {"point": "intermediate 2", "what": "an intermediate with the bond broken and a new group on the centre", "molecules": "SiH₃OF + SbH₂⁻ + HF + NH₄⁺ + 3 H₂O", "free_energy_at_25_C_kJ_per_mol": {"ωB97M-V": 26.6, "PBE0-D3(BJ)": 32.5, "r²SCAN-D4": 29.3, "LC-ωPBE-D3(BJ)": 34.4, "ωB97M-V in C-PCM": 22.8}, "energy_without_thermal_terms_by_ωB97M-V_kJ_per_mol": -21.5, "centre": "Si2", "centre's_charge": 1.43, "centre's_neighbours": [{"atoms": "Si2–Sb3", "group": "SbH₂, which leaves", "length_ang": 3.943, "bond_order": 0.06, "charge": -0.59}, {"atoms": "Si2–O1", "group": "OH", "length_ang": 1.64, "bond_order": 0.76, "charge": -0.89, "hydrogen_bonds_accepted": 2, "angle_from_the_leaving_atom": 80}, {"atoms": "Si2–F4", "group": "F", "length_ang": 1.629, "bond_order": 0.61, "charge": -0.6, "hydrogen_bonds_accepted": 0, "angle_from_the_leaving_atom": 168}, {"atoms": "Si2–H11", "group": "H", "length_ang": 1.473, "bond_order": 0.88, "charge": -0.2, "angle_from_the_leaving_atom": 78}, {"atoms": "Si2–H12", "group": "H", "length_ang": 1.468, "bond_order": 0.89, "charge": -0.18, "angle_from_the_leaving_atom": 62}]}, {"point": "saddle 3", "what": "Between the two ends of its descents, H10 moves from F4 to Sb3.", "unstable_mode_per_cm": "996i", "that_mode_mostly_changes": ["F4–H10", "Sb3–H10"], "free_energy_at_25_C_kJ_per_mol": {"ωB97M-V": 21.0, "PBE0-D3(BJ)": 25.2, "r²SCAN-D4": 14.8, "LC-ωPBE-D3(BJ)": 30.7, "ωB97M-V in C-PCM": 19.2}, "energy_without_thermal_terms_by_ωB97M-V_kJ_per_mol": -21.9, "note": "By ωB97M-V, with the thermal terms, it lies under a neighbouring minimum, and so is no barrier from that side.", "centre": "Si2", "centre's_charge": 1.45, "centre's_neighbours": [{"atoms": "Si2–Sb3", "group": "SbH₃, which leaves", "length_ang": 4.945, "bond_order": 0, "charge": -0.18}, {"atoms": "Si2–O1", "group": "OH", "length_ang": 1.626, "bond_order": 0.82, "charge": -0.93, "hydrogen_bonds_accepted": 1, "angle_from_the_leaving_atom": 82}, {"atoms": "Si2–F5", "group": "F", "length_ang": 1.628, "bond_order": 0.6, "charge": -0.6, "hydrogen_bonds_accepted": 0, "angle_from_the_leaving_atom": 71}, {"atoms": "Si2–H11", "group": "H", "length_ang": 1.475, "bond_order": 0.88, "charge": -0.2, "angle_from_the_leaving_atom": 58}, {"atoms": "Si2–H12", "group": "H", "length_ang": 1.474, "bond_order": 0.89, "charge": -0.19, "angle_from_the_leaving_atom": 169}], "other_changing_bonds": [{"atoms": "Sb3–H10", "length_ang": 1.993, "bond_order": 0.6}, {"atoms": "F4–H10", "length_ang": 1.201, "bond_order": 0.35}]}, {"point": "the products' complex", "molecules": "SiH₃OF₂⁻ + SbH₃ + NH₄⁺ + 3 H₂O", "free_energy_at_25_C_kJ_per_mol": {"ωB97M-V": -80.4, "PBE0-D3(BJ)": -56.6, "r²SCAN-D4": -70.8, "LC-ωPBE-D3(BJ)": -69.9, "ωB97M-V in C-PCM": -73.0}, "energy_without_thermal_terms_by_ωB97M-V_kJ_per_mol": -133.5, "centre": "Si2", "centre's_charge": 1.44, "centre's_neighbours": [{"atoms": "Si2–Sb3", "group": "SbH₃, which leaves", "length_ang": 4.409, "bond_order": 0, "charge": 0.33}, {"atoms": "Si2–O1", "group": "OH", "length_ang": 1.68, "bond_order": 0.69, "charge": -0.89, "hydrogen_bonds_accepted": 1}, {"atoms": "Si2–F4", "group": "F", "length_ang": 1.775, "bond_order": 0.43, "charge": -0.65, "hydrogen_bonds_accepted": 1}, {"atoms": "Si2–F5", "group": "F", "length_ang": 1.77, "bond_order": 0.43, "charge": -0.65, "hydrogen_bonds_accepted": 1}, {"atoms": "Si2–H11", "group": "H", "length_ang": 1.483, "bond_order": 0.85, "charge": -0.24}, {"atoms": "Si2–H12", "group": "H", "length_ang": 1.482, "bond_order": 0.84, "charge": -0.25}]}], "barrier": {"at_25_C_kJ_per_mol": {"ωB97M-V": 48.7, "PBE0-D3(BJ)": 49.8, "r²SCAN-D4": 45.3, "LC-ωPBE-D3(BJ)": 47.6, "ωB97M-V in C-PCM": 49.8}, "range_over_the_methods_kJ_per_mol": 4.5, "that_range_as_percent_of_ωB97M-V's_barrier": 9, "by_ωB97M-V_it_runs": "from the separate reactants to saddle 1", "its_parts_by_ωB97M-V_kJ_per_mol": {"energy_in_a_vacuum": -27.7, "the_continuum": 14.6, "zero_point_energy": 9.2, "thermal_enthalpy": -1.5, "minus_T_times_entropy": 54.1}, "the_same_rise_by_the_structures'_B3LYP-D4_kJ_per_mol": 54.0}, "rates": [{"celsius": 25, "barrier_by_ωB97M-V_kJ_per_mol": 48.7, "log10_of_the_rate_per_second_with_1_mol_per_L_of_etchant_with_its_parts_together": {"ωB97M-V": 4.3, "PBE0-D3(BJ)": 4.1, "r²SCAN-D4": 4.9, "LC-ωPBE-D3(BJ)": 4.5, "ωB97M-V in C-PCM": 4.1}}, {"celsius": 80, "barrier_by_ωB97M-V_kJ_per_mol": 59.2, "log10_of_the_rate_per_second_with_1_mol_per_L_of_etchant_with_its_parts_together": {"ωB97M-V": 4.1, "PBE0-D3(BJ)": 4.0, "r²SCAN-D4": 4.6, "LC-ωPBE-D3(BJ)": 4.3, "ωB97M-V in C-PCM": 4.0}}], "other_minima": [{"point": "intermediate 3", "what": "an adduct", "molecules": "SbSiH₆OF + F⁻ + NH₄⁺ + 3 H₂O", "free_energy_at_25_C_kJ_per_mol": {"ωB97M-V": 29.2, "PBE0-D3(BJ)": 32.0, "r²SCAN-D4": 29.6, "LC-ωPBE-D3(BJ)": 31.3, "ωB97M-V in C-PCM": 30.4}, "energy_without_thermal_terms_by_ωB97M-V_kJ_per_mol": -35.0, "centre": "Si2", "centre's_charge": 0.89, "centre's_neighbours": [{"atoms": "Si2–Sb3", "group": "SbH₂, which leaves", "length_ang": 2.598, "bond_order": 0.98, "charge": 0.18}, {"atoms": "Si2–O1", "group": "OH₂", "length_ang": 2.261, "bond_order": 0.23, "charge": -0.72, "hydrogen_bonds_accepted": 1, "angle_from_the_leaving_atom": 82}, {"atoms": "Si2–F5", "group": "F", "length_ang": 1.693, "bond_order": 0.5, "charge": -0.65, "hydrogen_bonds_accepted": 0, "angle_from_the_leaving_atom": 100}, {"atoms": "Si2–H11", "group": "H", "length_ang": 1.48, "bond_order": 0.9, "charge": -0.18, "angle_from_the_leaving_atom": 121}, {"atoms": "Si2–H12", "group": "H", "length_ang": 1.479, "bond_order": 0.91, "charge": -0.18, "angle_from_the_leaving_atom": 117}]}], "net_reaction": {"about": "That bond's reaction with the neutral reagent, between separate molecules in the continuum with no explicit water, each at 1 mol/L but for water, which is pure. Against eight measured equilibria, ωB97M-V's net reactions are 28 kJ/mol (109%) too favourable for the four in which HF replaces a borate's OH, and 6 (47%) off on average for the rest. Against the NBS tables (Wagman et al., J. Phys. Chem. Ref. Data 11, Suppl. 2, 1982), ωB97M-V in SMD hydrates a lone HF 14 kJ/mol (43%) too weakly, and a water 4 kJ/mol (16%) too strongly, which by itself makes the side with HF too high.", "smiles": "F + O[SiH2][SbH2] >> O[SiH2]F + [SbH3]", "free_energy_at_25_C_kJ_per_mol": {"ωB97M-V": -119.9, "PBE0-D3(BJ)": -100.8, "r²SCAN-D4": -116.6, "LC-ωPBE-D3(BJ)": -110.1, "CCSD(T)": -115.3, "ωB97M-V in C-PCM": -121.6}, "energy_without_thermal_terms_by_ωB97M-V_kJ_per_mol": -111.7}, "other_saddles_or_held_points": {"about": "These are the structures' own B3LYP-D4 energies, with no thermal terms, above the reactants' complex. None is on the paths above.", "list": [{"between": ["the products' complex", "an intermediate with the bond broken and a new group on the centre"], "is_a_saddle": true, "energy_kJ_per_mol": 14.2, "changing_bonds_ang": ["Sb–H 2.05", "O–H 1.22"]}, {"between": ["intermediate 3", "intermediate 1"], "is_a_saddle": true, "energy_kJ_per_mol": 33.8, "changing_bonds_ang": ["O–H 1.31", "F–H 1.27", "O–H 1.10", "O–H 1.13"]}, {"between": ["intermediate 2", "an intermediate with the bond broken and a new group on the centre"], "is_a_saddle": true, "energy_kJ_per_mol": 45.8, "changing_bonds_ang": ["Si–F 2.25", "F–H 1.09", "O–H 1.26"]}, {"between": ["intermediate 3", "intermediate 2"], "is_a_saddle": true, "energy_kJ_per_mol": 54.0, "changing_bonds_ang": ["O–H 1.40", "Si–Sb 3.26", "F–H 1.02"]}, {"between": ["an intermediate with the bond broken and a new group on the centre", "an intermediate with the bond broken and a new group on the centre"], "is_a_saddle": true, "energy_kJ_per_mol": 72.4, "changing_bonds_ang": ["O–H 1.03", "Si–F 2.51", "F–H 1.47"]}]}, "starts_in_the_search": 8197, "series": ["SiH₂(OH) bound to a dopant, in which what changes is the group that leaves", "SiH₂(OH)–SbH₂ with each etchant"], "structures_ang": {"the separate cluster": ["O -0.702 0.194 1.533", "Si -0.836 0.371 -0.122", "Sb 1.322 -0.188 -1.454", "H -0.374 -0.653 1.872", "H -1.944 -0.478 -0.640", "H -1.207 1.795 -0.306", "H 2.279 0.631 -0.284", "H 1.463 -1.673 -0.599"], "the reactants' complex": ["O -1.805 -1.104 0.755", "Si -2.387 0.443 0.949", "Sb -1.441 2.020 -0.890", "F -0.109 -1.206 -2.843", "F -1.877 -2.025 -1.649", "N 0.977 -1.365 1.318", "O 1.611 1.275 2.161", "O 2.020 -0.954 -1.295", "O 2.329 1.670 -0.467", "H -1.858 -1.496 -0.164", "H -3.875 0.435 0.965", "H -1.906 0.886 2.283", "H -2.471 3.283 -0.338", "H -2.625 1.483 -2.014", "H 1.432 -1.380 0.381", "H 1.293 -2.158 1.884", "H 1.221 -0.461 1.780", "H -0.055 -1.402 1.187", "H -0.977 -1.606 -2.265", "H 1.867 1.507 1.233", "H 0.786 1.758 2.321", "H 1.260 -1.063 -1.920", "H 2.768 -1.418 -1.700", "H 2.254 0.749 -0.816", "H 1.568 2.131 -0.858"], "saddle 1": ["O -2.198 1.700 -0.311", "Si -0.585 1.539 0.265", "Sb 0.840 2.321 -1.758", "F 1.597 0.913 1.005", "F -0.561 -2.838 1.064", "N 0.970 -1.045 2.628", "O -0.183 -2.131 -1.171", "O 2.170 -0.901 -0.785", "O -2.191 -0.483 -2.051", "H -2.442 2.552 -0.705", "H -0.508 2.387 1.479", "H -0.665 0.101 0.557", "H -0.316 3.536 -2.163", "H 1.729 3.439 -0.803", "H 1.999 -0.180 -0.117", "H 0.411 -0.705 3.417", "H 0.407 -1.727 2.081", "H 1.251 -0.226 2.003", "H -0.421 -2.522 0.056", "H -0.890 -1.503 -1.476", "H 0.671 -1.615 -1.113", "H 1.805 -1.512 2.996", "H 2.486 -0.437 -1.575", "H -2.343 0.302 -1.474", "H -3.033 -0.965 -2.050"], "intermediate 1": ["O -1.319 -0.004 0.922", "Si -0.113 1.372 0.822", "Sb -1.196 2.319 -1.368", "F 1.206 2.619 0.635", "F 0.190 -3.510 0.085", "N -0.558 -2.157 2.436", "O 1.233 -0.404 -2.539", "O -0.680 -1.653 -1.103", "O 2.730 1.605 -1.359", "H -2.251 0.262 0.963", "H 0.950 0.334 0.769", "H -0.475 1.949 2.145", "H -1.188 3.947 -0.809", "H -2.807 2.093 -0.801", "H -0.182 -2.679 -0.482", "H 0.206 -1.909 3.074", "H -0.916 -1.290 1.943", "H -0.211 -2.814 1.710", "H -1.312 -2.600 2.972", "H 0.759 0.040 -3.259", "H 1.743 0.320 -2.097", "H -0.994 -1.021 -0.395", "H 0.035 -1.175 -1.609", "H 2.231 2.060 -0.643", "H 2.920 2.297 -2.011"], "saddle 2": ["O -0.953 0.015 0.757", "Si -2.422 -0.434 0.119", "Sb -0.547 -0.707 -2.617", "F -3.391 -0.258 1.461", "F 3.435 0.112 -0.659", "N 1.438 -1.495 0.475", "O 0.299 2.376 -0.024", "O 2.031 1.591 -1.898", "O -0.692 0.438 3.370", "H -0.180 1.549 0.218", "H -2.590 -1.868 -0.151", "H -3.032 0.547 -0.790", "H 0.210 -2.239 -2.330", "H -1.511 -1.396 -3.879", "H -0.926 0.164 1.748", "H 1.695 -1.881 1.389", "H 1.264 -2.264 -0.183", "H 0.566 -0.926 0.562", "H 2.214 -0.906 0.108", "H -0.388 2.978 -0.349", "H 2.835 0.771 -1.218", "H 1.476 1.017 -2.476", "H 1.379 1.948 -1.226", "H -1.229 1.183 3.686", "H -0.982 -0.316 3.909"], "intermediate 2": ["O -1.093 0.268 0.885", "Si -2.601 -0.069 0.336", "Sb -0.490 -1.260 -2.774", "F -3.662 0.567 1.396", "F 3.314 0.291 -0.701", "N 1.377 -1.303 0.490", "O 0.212 2.541 -0.062", "O 1.691 1.429 -1.998", "O -0.427 -0.079 3.393", "H -0.275 1.771 0.310", "H -2.890 -1.513 0.319", "H -2.806 0.628 -0.940", "H 0.675 -2.472 -2.350", "H -0.464 -1.789 -4.421", "H -0.883 0.142 1.865", "H 1.598 -1.633 1.436", "H 1.229 -2.109 -0.130", "H 0.510 -0.736 0.515", "H 2.164 -0.730 0.116", "H -0.476 3.155 -0.361", "H 2.599 0.821 -1.308", "H 1.107 0.712 -2.382", "H 1.112 1.896 -1.329", "H -0.937 0.465 4.014", "H -0.584 -0.994 3.681"], "saddle 3": ["O 0.820 1.637 1.444", "Si 2.387 1.225 1.586", "Sb 1.521 -0.906 -2.791", "F -1.606 -1.395 -2.364", "F 2.506 -0.389 1.756", "N -1.255 -0.415 1.699", "O -2.524 0.409 -0.696", "O 0.250 -2.561 0.627", "O -0.321 2.039 -0.859", "H -0.430 -1.199 -2.510", "H 3.166 1.575 0.383", "H 2.925 1.784 2.839", "H 1.436 0.820 -2.712", "H 1.927 -0.974 -1.113", "H -1.784 -0.605 2.555", "H -0.563 0.337 1.863", "H 0.728 -2.101 -0.087", "H -0.745 -1.271 1.384", "H -1.892 -0.112 0.932", "H -3.421 0.694 -0.926", "H -2.269 -0.288 -1.356", "H -0.309 -3.207 0.167", "H 0.405 1.804 0.533", "H -1.166 1.526 -0.825", "H 0.215 1.574 -1.530"], "the products' complex": ["O -0.301 0.626 1.008", "Si -1.886 0.562 0.456", "Sb 1.574 -0.946 -1.820", "F -1.682 2.009 -0.552", "F -2.157 -0.879 1.447", "N 1.068 -1.551 1.950", "O 1.668 2.333 0.091", "O 0.178 3.252 -2.034", "O -1.022 -3.292 1.057", "H 0.585 -0.667 1.631", "H -2.933 1.273 1.231", "H -2.190 -0.228 -0.761", "H 1.821 -1.782 -3.304", "H 0.417 -2.108 -1.309", "H 1.199 -1.543 2.966", "H 0.460 -2.352 1.675", "H -0.585 2.841 -1.568", "H 1.981 -1.635 1.490", "H 2.309 1.691 -0.255", "H 0.313 1.304 0.637", "H 1.263 2.736 -0.714", "H -0.004 4.204 -2.027", "H -0.874 -3.411 0.106", "H -1.555 -2.468 1.125", "H 0.352 0.031 -2.523"], "intermediate 3": ["O -0.226 0.021 -0.831", "Si 0.009 0.196 -3.073", "Sb 2.088 1.602 -2.400", "F -0.896 -1.728 2.214", "F 0.098 0.351 -4.756", "N -0.304 0.657 3.138", "O 0.121 2.209 0.800", "O 1.186 -1.727 0.665", "O -2.479 -0.895 0.335", "H 0.396 -0.617 -0.386", "H 0.041 -1.281 -2.990", "H -1.316 0.825 -2.882", "H 2.707 0.344 -1.411", "H 2.996 1.046 -3.752", "H -1.125 -0.288 -0.534", "H 0.526 0.614 3.738", "H -0.106 1.277 2.317", "H -1.080 1.050 3.680", "H -0.556 -0.321 2.798", "H 1.016 2.550 0.653", "H 0.023 1.474 0.146", "H 1.309 -2.599 0.260", "H 0.411 -1.827 1.287", "H -2.903 -1.652 -0.096", "H -1.936 -1.282 1.082"]}, "run_times": ["search by a learned potential (OrbMol-v2) plus a model of solvation (25 atoms): 713 s on 32 vCPUs (AMD EPYC).", "convergence of saddles, with the descents to their ends, by B3LYP-D4 in C-PCM water, in PySCF, 14 runs (25 atoms): 318 to 4,208 s each on 8 vCPUs (AMD EPYC, Intel Xeon).", "relaxation of the lowest candidates by B3LYP-D4 in C-PCM water, in PySCF, 8 runs (25 atoms): 78 to 1,587 s each on 8 vCPUs (AMD EPYC, Intel Xeon).", "vibrations by B3LYP-D4 in C-PCM water, in PySCF, 10 runs (17 to 25 atoms): 161 to 891 s each on 16 vCPUs (AMD EPYC, Intel Xeon).", "def2-TZVPD single points in PySCF, in four functionals in SMD water, and in ωB97M-V also in C-PCM and a vacuum, 15 runs (2 to 25 atoms): 11 to 1,004 s each on 4 vCPUs (AMD EPYC, Intel Xeon).", "search by a learned potential (OrbMol-v2) plus a model of solvation, 4 runs (2 to 8 atoms): 11 to 99 s each on 4 vCPUs (AMD EPYC).", "relaxation of the lowest candidates by B3LYP-D4 in C-PCM water, in PySCF, 5 runs (2 to 17 atoms): 12 to 150 s each on 4 vCPUs (AMD EPYC, Intel Xeon).", "vibrations by B3LYP-D4 in C-PCM water, in PySCF, 4 runs (2 to 8 atoms): 7 to 80 s each on 4 vCPUs (AMD EPYC).", "search by a learned potential (OrbMol-v2) plus a model of solvation (17 atoms): 483 s on 16 vCPUs (AMD EPYC)."]}